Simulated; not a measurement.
{"formula": "Lu2O2(O2)", "space_group": "C2/m", "property": "quasiparticle band gap", "method": {"name": "G₀W₀ from r²SCAN with the DFT code's correction for the incomplete basis and the self-energy's off-diagonal terms, without phonons or spin–orbit coupling, but for the values that name the coupling", "program": "The DFT code, with the basis correction and the off-diagonal terms from", "known_error": "In our tests on 3 compounds of Lu, G₀W₀ from r²SCAN with the basis correction and the self-energy's diagonal alone was 0.5 eV (8%) wider than the one measured band gap, of 5.79 eV. It lay from 0 to 0.12 eV below the 2 measured optical gaps, which excitons can lower, and differed from them by 4% in the median. Spin–orbit coupling was included in 2 of those tests. This record also has the off-diagonal terms, which usually narrow the gaps of Lu's oxides. With them and with spin–orbit coupling, in one compound of Lu, G₀W₀ from r²SCAN was 0.1 eV (1%) wider than the one measured band gap, of 5.79 eV."}, "notes": ["The quasiparticles' weights and the gaps between the same states are interpolated between the mesh's points, where other states can leak into them, and so are only rough.", "For the gap with spin–orbit coupling, each band edge is moved as the coupling moves it in r²SCAN.", "r²SCAN puts lutetium's filled 4f level too high, so the change that the coupling makes there may be far too large.", "Excitons absorb light below this gap: by some tens of meV in a covalent semiconductor, by up to several tenths of an eV in an oxide, and by 1 to 4 eV where molecular ions or separate groups, such as NO₂⁻ or VO₄³⁻, hold them.", "Coordinates of k are in the reciprocal axes of the conventional cell."], "caution": "Some of these results are doubtful; see the notes after them.", "structure": {"cell": {"a": 6.762, "b": 3.577, "c": 6.035, "beta": 95.77}, "sites": [["Lu", "4i", 0.1795, 0, 0.2278], ["O", "4i", 0.1454, 0, 0.8535], ["O", "4i", 0.4042, 0, 0.5478]], "relaxed_in": "r²SCAN", "starting_structure": "a calculated one from the Alexandria database"}, "values": {"band_gap_eV": 6.57, "gap_type": "indirect, but nearly direct", "valence_top_at": "zone-boundary point k = (1, 0, 0)", "conduction_bottom_at": "near k = (0.22, 0, −0.22)", "least_direct_gap_eV": 6.72, "least_direct_gap_at": "near k = (0.92, 0, 0.18)", "numerical_error_eV": 0.29, "quasiparticle_weight_at_valence_top": 0.78, "quasiparticle_weight_at_conduction_bottom": 0.81, "gap_between_the_same_states_in_r²SCAN_eV": 4.42, "gap_between_the_same_states_with_bare_exchange_eV": null, "band_gap_with_spin_orbit_eV": 6.51, "gap_type_with_spin_orbit": "indirect", "least_direct_gap_with_spin_orbit_eV": 6.66}, "ground_state": {"method": "r²SCAN", "program": "dft", "energy_above_hull_meV_per_atom": 25, "band_gap_eV": 4.3, "magnetic_order": "none"}, "notes_on_the_results": {"notes": ["In r²SCAN the conduction-band bottom is at a point near k = (0.87, 0, 0.04), where G₀W₀'s band is too near its own bottom to tell which is lower.", "In r²SCAN, G₀W₀'s two edge states come out about 0.1 eV farther apart than r²SCAN's own band edges, either because they are other states or because their levels are interpolated.", "On 75 k-points, with the screening and the empty bands cut off at 100 eV, G₀W₀'s gap is an unconverged 6.46 eV between the two states that form the edges with the basis correction, but before the bands mix. Extrapolating the mesh, from 32 and 75 points, changes that by 0.00 eV. The DFT code's own correction for the incomplete basis, taken from two further runs on that finer mesh, one without it and one with it and with the program's own choice of bands and screening cutoff, changes it by +0.33 eV. The self-energy's off-diagonal terms, which let the bands mix, are from one more run on that mesh, and change the gap by −0.21 eV. An edge lies between the mesh's points, where the correction is interpolated. The numerical error is about ±0.29 eV, mostly from the basis. The basis's share of that error isn't measured for this crystal, but is taken as 40% of the correction, and at least 0.25 eV. That of the mixing isn't estimated, and is left out.", "An edge lies at a k-point that only the coarser mesh has, so the gap with bare exchange isn't given.", "Where r²SCAN mixes Lu's filled 4f levels into the valence top, the off-diagonal terms can undo part of that and raise the top, though no second code has checked by how much.", "The weights Z, the gaps between the same states and any remark on the bands' order are for the states before they mix.", "The compact f levels of Lu converge very slowly with the basis in GW, so where they form a band edge, the gap rests on the DFT code's correction for that basis, and may be off by a few tenths of an eV. Its accuracy isn't established for Lu, where the error may be larger.", "The quasiparticle equation is linearised, but for the off-diagonal terms' effect, which is the difference between its roots with and without them. The weights Z are from the runs without the basis correction.", "The DFT code gives the quasiparticle levels and their correction for the basis, and our own scripts extrapolate them in k-points and interpolate them onto a denser mesh of k-points."]}, "run_times": {"this_property": ["G₀W₀@r²SCAN quasiparticle energies with their ground state, 2 runs (6 atoms, 202 bands, 100 eV screening cutoff): 11 s (32 k-points) and 30 s (75 k-points) on 4 vCPUs (AMD EPYC).", "r²SCAN single point with band energies, 2 runs (6 atoms, 128 k-points): 3 s (bands at 5 k-points) and 14 s (bands at 32 k-points) on 4 vCPUs (AMD EPYC).", "G₀W₀@r²SCAN quasiparticle energies without the basis correction, with their ground state (6 atoms, 75 k-points, 202 bands, 100 eV screening cutoff): 39 s on 4 vCPUs (Intel Xeon).", "G₀W₀@r²SCAN quasiparticle energies with the basis correction, with their ground state (6 atoms, 75 k-points, 171 bands, 101 eV screening cutoff): 42 s on 4 vCPUs (Intel Xeon).", "G₀W₀@r²SCAN quasiparticle energies with the basis correction and off-diagonal terms, with their ground state (6 atoms, 75 k-points, 171 bands, 101 eV screening cutoff): 56 s on 4 vCPUs (Intel Xeon).", "r²SCAN+SOC single point with band energies (6 atoms, 128 k-points, with a search for the band edges over many further k-points): 17 s on 4 vCPUs (Intel Xeon 6975P-C).", "Together these used 14 vCPU-minutes."]}}